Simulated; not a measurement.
{"formula": "CsPuH2Cl8", "space_group": "P-1", "property": "magnetic ordering temperature, exchange couplings and magnons", "method": {"name": "r²SCAN+rVV10 fit to collinear orders' energies, with a classical Monte Carlo", "program": "The DFT code and UppASD 6.0.2", "known_error": "Our tests had too few crystals with such spins to give its error."}, "notes": ["These values belong to the calculated collinear order, which may well not be the real one, and another order would have others.", "The couplings are from the energies of collinear orders, with the relaxed crystal held. 14 runs were made, in cells of up to 24 atoms. The k-meshes have 16 to 24 points.", "The Curie–Weiss temperature is much rougher than an ordering temperature, and can have the wrong sign where couplings compete.", "With the same couplings, quantum spins S would have mean-field and Curie–Weiss temperatures (S + 1)/S times as large as these classical ones.", "The remaining notes are on the crystal's structure and ground state.", "A partly filled 5f shell has several states in r²SCAN, and a calculation can end in one that is up to 0.1 eV per atom above the lowest, with another gap and another ranking of the magnetic orders.", "r²SCAN puts the filled 5f levels of plutonium too high and the empty ones too low, so the real gap may be much wider than r²SCAN's, as it was by 1.5 to 2 eV in our tests of three dioxides.", "r²SCAN+rVV10 can choose the wrong magnetic order, or give one to a crystal that really has none."], "caution": "The crystal's structure or ground state is in some doubt; see the notes after the results.", "structure": {"cell": {"a": 6.428, "b": 6.322, "c": 8.139, "alpha": 81.75, "beta": 104.63, "gamma": 98.21}, "sites": [["Cs", "1a", 0, 0, 0], ["Pu", "1f", 0.5, 0, 0.5], ["H", "2i", 0.1723, 0.5973, 0.728], ["Cl", "2i", 0.2195, 0.548, 0.8925], ["Cl", "2i", 0.3248, 0.3156, 0.3302], ["Cl", "2i", 0.1339, 0.7776, 0.4536], ["Cl", "2i", 0.5491, 0.8898, 0.229]], "relaxed_in": "r²SCAN+rVV10", "starting_structure": "a calculated one from the Alexandria database"}, "values": {"neel_temperature_K": null}, "ground_state": {"method": "r²SCAN+rVV10", "program": "dft", "energy_above_hull_meV_per_atom": 23, "magnetic_order": "antiferromagnetic", "kind_of_order_is_decided_in_this_method": false}, "notes_on_the_results": {"notes": ["Because of the f moments of Pu, none of the figures below is given as a value.", "They are fitted to E = −Σ J e·e over pairs of unit vectors, so a positive J favours parallel spins. There are 5 couplings, out to 9.0 Å, which take in those of longer bonds. Of the couplings, 1 is too small to tell from none, and taken as none. The fit misses the energies by 0.01 meV per spin, where those energies span 0.51 meV per spin. The spins are Pu 3.0 μB, by the orders' net moments. Spin–orbit coupling is left out, and the functional describes the f moments of Pu badly, so what follows may be far from the truth.", "The chief couplings in meV, each with the first atom's number of such neighbours and how their spins lie: Pu–Pu −0.15 (2 at 6.32 Å, opposed), −0.08 (2 at 6.43 Å, opposed), +0.03 (2 at 8.14 Å, parallel), −0.04 (2 at 8.35 Å, parallel).", "All of one atom's couplings add up to: Pu +0.43 meV. In such a sum each counts as positive where it favours this order. In the model, parallel spins lie 0.45 meV per spin above this order, with the structure held.", "In the model this order is stable against every small turn, so no spiral, canting or other order lies lower.", "In a classical Monte Carlo (UppASD) it orders at 0.94 K, against 1.7 K in mean field. The Curie–Weiss temperature is −1.8 K for these classical spins.", "Magnons, by UppASD's linear spin-wave theory without anisotropy: their band is 0.39 meV wide, and long waves travel at 0.23 km/s in the fastest direction and 0.06 in the slowest.", "The remaining notes are on the crystal's structure and ground state.", "The crystal's relaxation moved far from the starting structure.", "The crystal's strongest bonds, judged by their lengths, formed layers before its relaxation, and now form a three-dimensional network.", "The ground state's moments on plutonium are the spins alone, without the orbital moments that spin–orbit coupling brings. The real moments on plutonium, and their order, may be quite different, or they may vanish.", "The magnetic order is undecided, since the lowest states are too close to rank with confidence.", "The gap depends on the order: in r²SCAN+rVV10 and on the same k-points, another state, with a net moment of 3.0 μB per formula unit, has a gap that is 0.08 eV narrower."]}, "run_times": {"this_property": ["r²SCAN+rVV10 single point, 14 runs (24 atoms, spin-polarised): from 2.8 min to 6.0 min (both of those: 18 k-points) on 16 vCPUs (Intel Xeon), summing to 60 min.", "UppASD, classical Heisenberg Monte Carlo temperature scan with the model's ground state and spin waves (2 spins and 8 couplings per cell, supercells of some thousands of spins): 13 s on 16 vCPUs (Intel Xeon).", "Together these used 16 vCPU-hours."]}}